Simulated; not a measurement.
{"material": "amorphous Ga₀.₉Sc₀.₁O₁.₅ on 4H-SiC", "family": "amorphous insulators on GaN and silicon carbide", "design": {"channel": "4H-SiC", "host": "Ga", "guest": "Sc", "share": 0.1, "nitrogen": 0}, "what": "one periodic stack of amorphous Ga₀.₉Sc₀.₁O₁.₅ and 4H-SiC(0001), with two interfaces", "formula": "Ga41Sc5C120H24O81Si120", "method": "Quenched from the melt with the learned potential PET-MAD, and partly relaxed in r²SCAN with the channel's inner planes held. The barriers use this stack's line-up, HSE06 edges for the channel, and dielectric-dependent PBE0 edges for the vibrating glass. The channel is two mirrored halves, whose backs are capped with hydrogen and face each other across a gap.", "check_against_measurements": {"summary": "Barriers for holes were compared with 18 photoemission values from three groups, mostly of simple oxides on GaN. A change of insulator within one group's values was 0.63 eV off, against 1.03 eV for predicting no change, but among the metal oxides alone it was hardly better than predicting no change. Barriers for electrons failed the same check (1.6 eV off, no better than no change), and oxynitrides, the interface's own dipole and the other properties are unchecked.", "properties": {"barrier for holes": {"bar": "missed, with an error in a change of 0.63 eV, where 0.5 was allowed and predicting no change gives 1.03", "least_change_taken_as_resolved": "0.65 eV"}}, "failed": {"barrier for electrons": "an error in a change of 1.63 eV, against a bar of 0.50 and 1.60 for predicting no change"}}, "known_limit": "Against 12 measured cases on GaN and SiC, ten of this method's conduction edges were within about 0.8 eV, as often high as low. MgO's was about 3 eV too low, and that of an oxide of Al and Ti 1.5 eV too high. So a change in the barrier for electrons between insulators was no better than predicting none.", "caveats": ["By our own rule, a cell is partly crystallised if its cations' strongest Bragg peak is over half a perfect crystal's. Glassy ones have 0.15 to 0.4 of it, and some lie between.", "The hybrid's gaps of these glasses can miss those of real films by about 2 eV either way. Silica's is 9.9 eV against a measured 8.9 (Afanas'ev and Stesmans, 2000), and MgO's barriers on GaN are 2.3 eV for holes and 0.1 for electrons, against a measured 1.2 and 2.8 (Supardan and colleagues, 2019)."], "quench_ps": 13.8, "partly_crystallised": false, "strongest_bragg_peak_of_the_cations": 0.289, "barriers_ev": {"electrons": -0.996, "holes": 2.726}, "r2scan_gap_at_one_k_point_ev": 1.451, "largest_force_left_ev_angstrom": 0.056, "structure_from_learned_potential": {"lattice_angstrom": [[9.228, 5.328, 0.0], [-9.228, 5.328, 0.0], [0.0, 0.0, 45.338]], "sites_fractional": [["Si", 0.9985, 0.504, 0.604], ["Si", 0.1594, 0.8331, 0.6057], ["Si", 0.9957, 0.0008, 0.6052], ["Si", 0.1657, 0.334, 0.6029], ["Si", 0.3323, 0.6671, 0.6042], ["Si", 0.3276, 0.165, 0.6051], ["Si", 0.4974, 0.4983, 0.6029], ["Si", 0.6636, 0.8326, 0.6046], ["Si", 0.501, 0.9993, 0.606], ["Si", 0.6649, 0.3317, 0.6048], ["Si", 0.8283, 0.6659, 0.6037], ["Si", 0.8325, 0.1676, 0.6048], ["C", 0.1658, 0.6695, 0.591], ["C", 0.3312, 0.999, 0.5927], ["C", 0.1633, 0.1659, 0.5903], ["C", 0.3315, 0.5004, 0.5896], ["C", 0.4976, 0.8331, 0.5906], ["C", 0.4968, 0.3301, 0.591], ["C", 0.6631, 0.6659, 0.59], ["C", 0.8311, 0.0008, 0.5911], ["C", 0.6659, 0.1659, 0.5909], ["C", 0.8309, 0.4991, 0.5904], ["C", 0.9964, 0.8349, 0.5906], ["C", 0.9985, 0.3353, 0.5911], ["Si", 0.1667, 0.6677, 0.5491], ["Si", 0.3329, 0.9996, 0.5498], ["Si", 0.1661, 0.1662, 0.5489], ["Si", 0.3332, 0.5003, 0.5485], ["Si", 0.4995, 0.8334, 0.5492], ["Si", 0.4993, 0.3323, 0.5491], ["Si", 0.6661, 0.6667, 0.5487], ["Si", 0.8329, 0.0, 0.5493], ["Si", 0.6665, 0.1662, 0.5492], ["Si", 0.8329, 0.4996, 0.5489], ["Si", 0.9995, 0.8339, 0.5491], ["Si", 0.9994, 0.3336, 0.549], ["C", 0.1667, 0.5, 0.5351], ["C", 0.3333, 0.8333, 0.5351], ["C", 0.1667, 1.0, 0.5351], ["C", 0.3333, 0.3333, 0.5351], ["C", 0.5, 0.6667, 0.5351], ["C", 0.5, 0.1667, 0.5351], ["C", 0.6667, 0.5, 0.5351], ["C", 0.8333, 0.8333, 0.5351], ["C", 0.6667, 1.0, 0.5351], ["C", 0.8333, 0.3333, 0.5351], ["C", 0.0, 0.6667, 0.5351], ["C", 0.0, 0.1667, 0.5351], ["Si", 0.1667, 0.5, 0.4934], ["Si", 0.3333, 0.8333, 0.4934], ["Si", 0.1667, 1.0, 0.4934], ["Si", 0.3333, 0.3333, 0.4934], ["Si", 0.5, 0.6667, 0.4934], ["Si", 0.5, 0.1667, 0.4934], ["Si", 0.6667, 0.5, 0.4934], ["Si", 0.8333, 0.8333, 0.4934], ["Si", 0.6667, 1.0, 0.4934], ["Si", 0.8333, 0.3333, 0.4934], ["Si", 0.0, 0.6667, 0.4934], ["Si", 0.0, 0.1667, 0.4934], ["C", 0.1667, 0.6667, 0.4795], ["C", 0.3333, 0.0, 0.4795], ["C", 0.1667, 0.1667, 0.4795], ["C", 0.3333, 0.5, 0.4795], ["C", 0.5, 0.8333, 0.4795], ["C", 0.5, 0.3333, 0.4795], ["C", 0.6667, 0.6667, 0.4795], ["C", 0.8333, 0.0, 0.4795], ["C", 0.6667, 0.1667, 0.4795], ["C", 0.8333, 0.5, 0.4795], ["C", 0.0, 0.8333, 0.4795], ["C", 0.0, 0.3333, 0.4795], ["Si", 0.1667, 0.6667, 0.4378], ["Si", 0.3333, 0.0, 0.4378], ["Si", 0.1667, 0.1667, 0.4378], ["Si", 0.3333, 0.5, 0.4378], ["Si", 0.5, 0.8333, 0.4378], ["Si", 0.5, 0.3333, 0.4378], ["Si", 0.6667, 0.6667, 0.4378], ["Si", 0.8333, 0.0, 0.4378], ["Si", 0.6667, 0.1667, 0.4378], ["Si", 0.8333, 0.5, 0.4378], ["Si", 0.0, 0.8333, 0.4378], ["Si", 0.0, 0.3333, 0.4378], ["C", 1.0, 0.5, 0.4241], ["C", 0.1667, 0.8333, 0.4241], ["C", 0.0, 0.0, 0.4241], ["C", 0.1667, 0.3333, 0.4241], ["C", 0.3333, 0.6667, 0.4241], ["C", 0.3333, 0.1667, 0.4241], ["C", 0.5, 0.5, 0.4241], ["C", 0.6667, 0.8333, 0.4241], ["C", 0.5, 1.0, 0.4241], ["C", 0.6667, 0.3333, 0.4241], ["C", 0.8333, 0.6667, 0.4241], ["C", 0.8333, 0.1667, 0.4241], ["Si", 1.0, 0.5, 0.3823], ["Si", 0.1667, 0.8333, 0.3823], ["Si", 0.0, 0.0, 0.3823], ["Si", 0.1667, 0.3333, 0.3823], ["Si", 0.3333, 0.6667, 0.3823], ["Si", 0.3333, 0.1667, 0.3823], ["Si", 0.5, 0.5, 0.3823], ["Si", 0.6667, 0.8333, 0.3823], ["Si", 0.5, 1.0, 0.3823], ["Si", 0.6667, 0.3333, 0.3823], ["Si", 0.8333, 0.6667, 0.3823], ["Si", 0.8333, 0.1667, 0.3823], ["C", 0.1667, 0.6667, 0.3684], ["C", 0.3333, 0.0, 0.3684], ["C", 0.1667, 0.1667, 0.3684], ["C", 0.3333, 0.5, 0.3684], ["C", 0.5, 0.8333, 0.3684], ["C", 0.5, 0.3333, 0.3684], ["C", 0.6667, 0.6667, 0.3684], ["C", 0.8333, 0.0, 0.3684], ["C", 0.6667, 0.1667, 0.3684], ["C", 0.8333, 0.5, 0.3684], ["C", 0.0, 0.8333, 0.3684], ["C", 0.0, 0.3333, 0.3684], ["H", 0.1667, 0.6667, 0.3448], ["H", 0.3333, 0.0, 0.3448], ["H", 0.1667, 0.1667, 0.3448], ["H", 0.3333, 0.5, 0.3448], ["H", 0.5, 0.8333, 0.3448], ["H", 0.5, 0.3333, 0.3448], ["H", 0.6667, 0.6667, 0.3448], ["H", 0.8333, 0.0, 0.3448], ["H", 0.6667, 0.1667, 0.3448], ["H", 0.8333, 0.5, 0.3448], ["H", 0.0, 0.8333, 0.3448], ["H", 0.0, 0.3333, 0.3448], ["Si", 0.0039, 0.5058, 0.9992], ["Si", 0.1707, 0.8392, 0.0001], ["Si", 0.0045, 0.007, 0.0009], ["Si", 0.1688, 0.3392, 0.9985], ["Si", 0.3318, 0.6678, 0.0003], ["Si", 0.3385, 0.1712, 0.9996], ["Si", 0.5008, 0.4976, 0.9981], ["Si", 0.6708, 0.8343, 0.9985], ["Si", 0.5022, 0.0026, 0.0003], ["Si", 0.6686, 0.3368, 0.9986], ["Si", 0.837, 0.6697, 0.0004], ["Si", 0.8357, 0.1692, 0.9984], ["C", 0.1681, 0.6711, 0.0143], ["C", 0.336, 0.0036, 0.014], ["C", 0.1712, 0.1732, 0.0131], ["C", 0.3353, 0.5022, 0.013], ["C", 0.5033, 0.8345, 0.0129], ["C", 0.5027, 0.3352, 0.0141], ["C", 0.6681, 0.6674, 0.0128], ["C", 0.8342, 0.0016, 0.0137], ["C", 0.6695, 0.1695, 0.0129], ["C", 0.8364, 0.5029, 0.0133], ["C", 0.0031, 0.838, 0.0141], ["C", 0.0019, 0.3373, 0.013], ["Si", 0.1666, 0.6672, 0.0555], ["Si", 0.3338, 0.0007, 0.0555], ["Si", 0.1677, 0.1684, 0.0551], ["Si", 0.3335, 0.4999, 0.0549], ["Si", 0.5009, 0.8334, 0.0551], ["Si", 0.5005, 0.3337, 0.0552], ["Si", 0.6667, 0.6667, 0.0549], ["Si", 0.833, 0.0, 0.0552], ["Si", 0.6673, 0.1674, 0.0549], ["Si", 0.8337, 0.5002, 0.0551], ["Si", 0.0005, 0.834, 0.0556], ["Si", 0.0003, 0.3341, 0.0549], ["C", 0.1667, 0.5, 0.0693], ["C", 0.3333, 0.8333, 0.0693], ["C", 0.1667, 1.0, 0.0693], ["C", 0.3333, 0.3333, 0.0693], ["C", 0.5, 0.6667, 0.0693], ["C", 0.5, 0.1667, 0.0693], ["C", 0.6667, 0.5, 0.0693], ["C", 0.8333, 0.8333, 0.0693], ["C", 0.6667, 1.0, 0.0693], ["C", 0.8333, 0.3333, 0.0693], ["C", 0.0, 0.6667, 0.0693], ["C", 0.0, 0.1667, 0.0693], ["Si", 0.1667, 0.5, 0.1111], ["Si", 0.3333, 0.8333, 0.1111], ["Si", 0.1667, 1.0, 0.1111], ["Si", 0.3333, 0.3333, 0.1111], ["Si", 0.5, 0.6667, 0.1111], ["Si", 0.5, 0.1667, 0.1111], ["Si", 0.6667, 0.5, 0.1111], ["Si", 0.8333, 0.8333, 0.1111], ["Si", 0.6667, 1.0, 0.1111], ["Si", 0.8333, 0.3333, 0.1111], ["Si", 0.0, 0.6667, 0.1111], ["Si", 0.0, 0.1667, 0.1111], ["C", 0.1667, 0.6667, 0.125], ["C", 0.3333, 0.0, 0.125], ["C", 0.1667, 0.1667, 0.125], ["C", 0.3333, 0.5, 0.125], ["C", 0.5, 0.8333, 0.125], ["C", 0.5, 0.3333, 0.125], ["C", 0.6667, 0.6667, 0.125], ["C", 0.8333, 0.0, 0.125], ["C", 0.6667, 0.1667, 0.125], ["C", 0.8333, 0.5, 0.125], ["C", 0.0, 0.8333, 0.125], ["C", 0.0, 0.3333, 0.125], ["Si", 0.1667, 0.6667, 0.1666], ["Si", 0.3333, 0.0, 0.1666], ["Si", 0.1667, 0.1667, 0.1666], ["Si", 0.3333, 0.5, 0.1666], ["Si", 0.5, 0.8333, 0.1666], ["Si", 0.5, 0.3333, 0.1666], ["Si", 0.6667, 0.6667, 0.1666], ["Si", 0.8333, 0.0, 0.1666], ["Si", 0.6667, 0.1667, 0.1666], ["Si", 0.8333, 0.5, 0.1666], ["Si", 0.0, 0.8333, 0.1666], ["Si", 0.0, 0.3333, 0.1666], ["C", 1.0, 0.5, 0.1804], ["C", 0.1667, 0.8333, 0.1804], ["C", 0.0, 0.0, 0.1804], ["C", 0.1667, 0.3333, 0.1804], ["C", 0.3333, 0.6667, 0.1804], ["C", 0.3333, 0.1667, 0.1804], ["C", 0.5, 0.5, 0.1804], ["C", 0.6667, 0.8333, 0.1804], ["C", 0.5, 1.0, 0.1804], ["C", 0.6667, 0.3333, 0.1804], ["C", 0.8333, 0.6667, 0.1804], ["C", 0.8333, 0.1667, 0.1804], ["Si", 1.0, 0.5, 0.2221], ["Si", 0.1667, 0.8333, 0.2221], ["Si", 0.0, 0.0, 0.2221], ["Si", 0.1667, 0.3333, 0.2221], ["Si", 0.3333, 0.6667, 0.2221], ["Si", 0.3333, 0.1667, 0.2221], ["Si", 0.5, 0.5, 0.2221], ["Si", 0.6667, 0.8333, 0.2221], ["Si", 0.5, 1.0, 0.2221], ["Si", 0.6667, 0.3333, 0.2221], ["Si", 0.8333, 0.6667, 0.2221], ["Si", 0.8333, 0.1667, 0.2221], ["C", 0.1667, 0.6667, 0.236], ["C", 0.3333, 0.0, 0.236], ["C", 0.1667, 0.1667, 0.236], ["C", 0.3333, 0.5, 0.236], ["C", 0.5, 0.8333, 0.236], ["C", 0.5, 0.3333, 0.236], ["C", 0.6667, 0.6667, 0.236], ["C", 0.8333, 0.0, 0.236], ["C", 0.6667, 0.1667, 0.236], ["C", 0.8333, 0.5, 0.236], ["C", 0.0, 0.8333, 0.236], ["C", 0.0, 0.3333, 0.236], ["H", 0.1667, 0.6667, 0.2596], ["H", 0.3333, 0.0, 0.2596], ["H", 0.1667, 0.1667, 0.2596], ["H", 0.3333, 0.5, 0.2596], ["H", 0.5, 0.8333, 0.2596], ["H", 0.5, 0.3333, 0.2596], ["H", 0.6667, 0.6667, 0.2596], ["H", 0.8333, 0.0, 0.2596], ["H", 0.6667, 0.1667, 0.2596], ["H", 0.8333, 0.5, 0.2596], ["H", 0.0, 0.8333, 0.2596], ["H", 0.0, 0.3333, 0.2596], ["Ga", 0.2266, 0.7727, 0.8876], ["O", 0.6871, 0.8509, 0.8035], ["Ga", 0.366, 0.0364, 0.9411], ["O", 0.4592, 0.3313, 0.6895], ["Sc", 0.5271, 0.6624, 0.6653], ["O", 0.288, 0.0395, 0.811], ["O", 0.9583, 0.1272, 0.7429], ["O", 0.0949, 0.6235, 0.9112], ["O", 0.1332, 0.3665, 0.7897], ["O", 0.8089, 0.5803, 0.8508], ["O", 0.3488, 0.8962, 0.915], ["O", 0.9987, 0.0131, 0.6418], ["Ga", 0.3397, 0.1049, 0.7709], ["O", 0.1978, 0.1428, 0.8988], ["O", 0.3867, 0.9925, 0.7439], ["Ga", 0.4186, 0.1294, 0.7113], ["Ga", 0.7579, 0.0337, 0.734], ["Ga", 0.9449, 0.5479, 0.8313], ["O", 0.8138, 0.5189, 0.6904], ["Ga", 0.177, 0.5205, 0.9362], ["O", 0.6134, 0.6211, 0.701], ["O", 0.7366, 0.1353, 0.7658], ["O", 0.1262, 0.7075, 0.8173], ["O", 0.89, 0.1417, 0.8091], ["O", 0.2568, 0.9762, 0.6938], ["Ga", 0.7605, 0.9585, 0.8857], ["O", 0.8368, 0.1706, 0.6417], ["Ga", 0.0215, 0.6926, 0.9418], ["O", 0.4433, 0.8945, 0.795], ["O", 0.6697, 0.3438, 0.9631], ["O", 0.8466, 0.4666, 0.7963], ["O", 0.1699, 0.2267, 0.8403], ["Ga", 0.0536, 0.9585, 0.891], ["Ga", 0.7901, 0.6541, 0.7155], ["O", 0.1733, 0.8487, 0.9636], ["O", 0.4804, 0.5508, 0.7566], ["Ga", 0.4207, 0.8433, 0.7551], ["O", 0.3355, 0.4971, 0.6846], ["O", 0.8424, 0.1667, 0.9628], ["O", 0.8115, 0.7905, 0.7465], ["Ga", 0.4361, 0.4616, 0.719], ["O", 0.4867, 0.4888, 0.6391], ["O", 0.8602, 0.1425, 0.8675], ["O", 0.3053, 0.1631, 0.6417], ["Ga", 0.9945, 0.1827, 0.9407], ["O", 0.1515, 0.8777, 0.8672], ["O", 0.1299, 0.1521, 0.689], ["Ga", 0.6401, 0.7268, 0.7703], ["O", 0.0377, 0.3621, 0.6868], ["O", 0.7477, 0.3181, 0.8842], ["O", 0.655, 0.8243, 0.6402], ["Ga", 0.3097, 0.2793, 0.8723], ["O", 0.1584, 0.3438, 0.9617], ["Ga", 0.1313, 0.4833, 0.7203], ["O", 0.6775, 0.8317, 0.9612], ["O", 0.0042, 0.0171, 0.9646], ["Ga", 0.3199, 0.3304, 0.6622], ["O", 0.3315, 0.655, 0.6406], ["Ga", 0.1685, 0.5142, 0.6621], ["Ga", 0.3221, 0.7492, 0.8198], ["Ga", 0.1281, 0.8808, 0.8272], ["O", 0.37, 0.6421, 0.9139], ["O", 0.9618, 0.8403, 0.807], ["O", 0.0121, 0.5233, 0.6407], ["O", 0.3352, 0.7352, 0.86], ["Ga", 0.9749, 0.1106, 0.8406], ["O", 0.8966, 0.0029, 0.9155], ["Ga", 0.9824, 0.857, 0.7668], ["O", 0.8538, 0.6854, 0.9639], ["O", 0.9788, 0.4092, 0.7468], ["O", 0.8209, 0.6569, 0.639], ["O", 0.6652, 0.3184, 0.6404], ["Ga", 0.9204, 0.5323, 0.7584], ["O", 0.7387, 0.5007, 0.7463], ["Ga", 0.5451, 0.3682, 0.9391], ["Sc", 0.6684, 0.0281, 0.806], ["Ga", 0.2977, 0.5129, 0.771], ["O", 0.3483, 0.1714, 0.9633], ["O", 0.0432, 0.7299, 0.7493], ["O", 0.0217, 0.4458, 0.85], ["Ga", 0.1418, 0.7966, 0.7126], ["O", 0.7801, 0.0594, 0.6928], ["O", 0.1678, 0.3395, 0.6395], ["Ga", 0.9693, 0.1717, 0.6731], ["O", 0.5133, 0.999, 0.6418], ["Ga", 0.4455, 0.6518, 0.8778], ["O", 0.5647, 0.0823, 0.8457], ["O", 0.9795, 0.7899, 0.6927], ["Ga", 0.4677, 0.1652, 0.829], ["O", 0.6614, 0.6015, 0.8001], ["O", 0.2304, 0.3821, 0.7344], ["O", 0.3669, 0.2337, 0.7384], ["Ga", 0.1348, 0.9902, 0.6651], ["O", 0.1332, 0.8296, 0.642], ["O", 0.484, 0.3012, 0.8558], ["Ga", 0.5867, 0.1242, 0.8889], ["O", 0.1457, 0.6387, 0.6951], ["O", 0.3483, 0.5987, 0.809], ["Ga", 0.8581, 0.852, 0.9443], ["Ga", 0.6691, 0.438, 0.8761], ["O", 0.9227, 0.9337, 0.8585], ["O", 0.1408, 0.0293, 0.7574], ["Ga", 0.6444, 0.3692, 0.6775], ["Ga", 0.9562, 0.6478, 0.6626], ["O", 0.5932, 0.8539, 0.7431], ["Sc", 0.1933, 0.4264, 0.8324], ["O", 0.5938, 0.4849, 0.9061], ["O", 0.0455, 0.3422, 0.9134], ["O", 0.4901, 0.9912, 0.9642], ["Ga", 0.9261, 0.3295, 0.8831], ["O", 0.3459, 0.466, 0.8644], ["O", 0.4963, 0.4821, 0.9628], ["O", 0.5994, 0.1863, 0.6943], ["O", 0.4892, 0.1841, 0.9144], ["O", 0.9661, 0.8042, 0.9169], ["Ga", 0.6586, 0.444, 0.7846], ["Ga", 0.1485, 0.1754, 0.7318], ["Sc", 0.7616, 0.7476, 0.8328], ["O", 0.3214, 0.6669, 0.9643], ["O", 0.2753, 0.6513, 0.7486], ["O", 0.6396, 0.7711, 0.8677], ["O", 0.0193, 0.5281, 0.9628], ["Ga", 0.9489, 0.2479, 0.7731], ["Ga", 0.6651, 0.1003, 0.6664], ["O", 0.5203, 0.2529, 0.7913], ["Sc", 0.486, 0.8295, 0.9371], ["O", 0.6172, 0.9791, 0.9038]]}, "structure_after_r2scan": {"lattice_angstrom": [[9.228, 5.328, 0.0], [-9.228, 5.328, 0.0], [0.0, 0.0, 45.338]], "sites_fractional": [["Si", 0.9983, 0.5026, 0.6043], ["Si", 0.1591, 0.8317, 0.6056], ["Si", 0.9955, 0.9999, 0.6052], ["Si", 0.1661, 0.3326, 0.603], ["Si", 0.332, 0.6653, 0.6047], ["Si", 0.3285, 0.164, 0.6047], ["Si", 0.4973, 0.497, 0.6028], ["Si", 0.663, 0.8315, 0.6048], ["Si", 0.5008, 0.9978, 0.6061], ["Si", 0.6643, 0.3303, 0.6046], ["Si", 0.8274, 0.665, 0.6038], ["Si", 0.8321, 0.1664, 0.6048], ["C", 0.1656, 0.668, 0.5913], ["C", 0.3312, 0.9977, 0.5927], ["C", 0.1635, 0.1649, 0.5904], ["C", 0.3314, 0.4992, 0.5898], ["C", 0.4971, 0.8317, 0.5908], ["C", 0.4968, 0.3295, 0.5908], ["C", 0.6627, 0.6652, 0.5901], ["C", 0.8307, 0.9995, 0.5913], ["C", 0.6657, 0.1648, 0.5909], ["C", 0.8309, 0.4985, 0.5907], ["C", 0.9959, 0.8337, 0.5907], ["C", 0.9987, 0.3343, 0.5915], ["Si", 0.1668, 0.6675, 0.5492], ["Si", 0.3329, 0.9993, 0.5497], ["Si", 0.1661, 0.1661, 0.5488], ["Si", 0.3331, 0.5001, 0.5486], ["Si", 0.4993, 0.8329, 0.5492], ["Si", 0.4993, 0.3323, 0.549], ["Si", 0.6659, 0.6666, 0.5487], ["Si", 0.8328, 0.9997, 0.5492], ["Si", 0.6665, 0.1659, 0.5492], ["Si", 0.8331, 0.4995, 0.549], ["Si", 0.9994, 0.8338, 0.5491], ["Si", 0.9994, 0.3335, 0.5491], ["C", 0.1667, 0.5, 0.5351], ["C", 0.3333, 0.8333, 0.5351], ["C", 0.1667, 1.0, 0.5351], ["C", 0.3333, 0.3333, 0.5351], ["C", 0.5, 0.6667, 0.5351], ["C", 0.5, 0.1667, 0.5351], ["C", 0.6667, 0.5, 0.5351], ["C", 0.8333, 0.8333, 0.5351], ["C", 0.6667, 1.0, 0.5351], ["C", 0.8333, 0.3333, 0.5351], ["C", 0.0, 0.6667, 0.5351], ["C", 0.0, 0.1667, 0.5351], ["Si", 0.1667, 0.5, 0.4934], ["Si", 0.3333, 0.8333, 0.4934], ["Si", 0.1667, 1.0, 0.4934], ["Si", 0.3333, 0.3333, 0.4934], ["Si", 0.5, 0.6667, 0.4934], ["Si", 0.5, 0.1667, 0.4934], ["Si", 0.6667, 0.5, 0.4934], ["Si", 0.8333, 0.8333, 0.4934], ["Si", 0.6667, 1.0, 0.4934], ["Si", 0.8333, 0.3333, 0.4934], ["Si", 0.0, 0.6667, 0.4934], ["Si", 0.0, 0.1667, 0.4934], ["C", 0.1667, 0.6667, 0.4795], ["C", 0.3333, 0.0, 0.4795], ["C", 0.1667, 0.1667, 0.4795], ["C", 0.3333, 0.5, 0.4795], ["C", 0.5, 0.8333, 0.4795], ["C", 0.5, 0.3333, 0.4795], ["C", 0.6667, 0.6667, 0.4795], ["C", 0.8333, 0.0, 0.4795], ["C", 0.6667, 0.1667, 0.4795], ["C", 0.8333, 0.5, 0.4795], ["C", 0.0, 0.8333, 0.4795], ["C", 0.0, 0.3333, 0.4795], ["Si", 0.1667, 0.6667, 0.4378], ["Si", 0.3333, 0.0, 0.4378], ["Si", 0.1667, 0.1667, 0.4378], ["Si", 0.3333, 0.5, 0.4378], ["Si", 0.5, 0.8333, 0.4378], ["Si", 0.5, 0.3333, 0.4378], ["Si", 0.6667, 0.6667, 0.4378], ["Si", 0.8333, 0.0, 0.4378], ["Si", 0.6667, 0.1667, 0.4378], ["Si", 0.8333, 0.5, 0.4378], ["Si", 0.0, 0.8333, 0.4378], ["Si", 0.0, 0.3333, 0.4378], ["C", 1.0, 0.5, 0.4241], ["C", 0.1667, 0.8333, 0.4241], ["C", 0.0, 0.0, 0.4241], ["C", 0.1667, 0.3333, 0.4241], ["C", 0.3333, 0.6667, 0.4241], ["C", 0.3333, 0.1667, 0.4241], ["C", 0.5, 0.5, 0.4241], ["C", 0.6667, 0.8333, 0.4241], ["C", 0.5, 1.0, 0.4241], ["C", 0.6667, 0.3333, 0.4241], ["C", 0.8333, 0.6667, 0.4241], ["C", 0.8333, 0.1667, 0.4241], ["Si", 1.0, 0.5, 0.3823], ["Si", 0.1667, 0.8333, 0.3823], ["Si", 0.0, 0.0, 0.3823], ["Si", 0.1667, 0.3333, 0.3823], ["Si", 0.3333, 0.6667, 0.3823], ["Si", 0.3333, 0.1667, 0.3823], ["Si", 0.5, 0.5, 0.3823], ["Si", 0.6667, 0.8333, 0.3823], ["Si", 0.5, 1.0, 0.3823], ["Si", 0.6667, 0.3333, 0.3823], ["Si", 0.8333, 0.6667, 0.3823], ["Si", 0.8333, 0.1667, 0.3823], ["C", 0.1667, 0.6667, 0.3684], ["C", 0.3333, 0.0, 0.3684], ["C", 0.1667, 0.1667, 0.3684], ["C", 0.3333, 0.5, 0.3684], ["C", 0.5, 0.8333, 0.3684], ["C", 0.5, 0.3333, 0.3684], ["C", 0.6667, 0.6667, 0.3684], ["C", 0.8333, 0.0, 0.3684], ["C", 0.6667, 0.1667, 0.3684], ["C", 0.8333, 0.5, 0.3684], ["C", 0.0, 0.8333, 0.3684], ["C", 0.0, 0.3333, 0.3684], ["H", 0.1667, 0.6667, 0.3448], ["H", 0.3333, 0.0, 0.3448], ["H", 0.1667, 0.1667, 0.3448], ["H", 0.3333, 0.5, 0.3448], ["H", 0.5, 0.8333, 0.3448], ["H", 0.5, 0.3333, 0.3448], ["H", 0.6667, 0.6667, 0.3448], ["H", 0.8333, 0.0, 0.3448], ["H", 0.6667, 0.1667, 0.3448], ["H", 0.8333, 0.5, 0.3448], ["H", 0.0, 0.8333, 0.3448], ["H", 0.0, 0.3333, 0.3448], ["Si", 0.0028, 0.5027, 0.9999], ["Si", 0.1701, 0.8369, 0.0003], ["Si", 0.0039, 0.0043, 0.0013], ["Si", 0.1683, 0.3367, 0.9991], ["Si", 0.331, 0.665, 0.0007], ["Si", 0.339, 0.1691, 0.9997], ["Si", 0.5002, 0.4952, 0.9983], ["Si", 0.6708, 0.8316, 0.999], ["Si", 0.5018, 0.9995, 0.0004], ["Si", 0.6686, 0.3345, 0.9989], ["Si", 0.8363, 0.6668, 0.0009], ["Si", 0.8352, 0.1667, 0.9987], ["C", 0.1676, 0.6691, 0.0144], ["C", 0.3358, 0.0015, 0.0139], ["C", 0.1713, 0.1708, 0.013], ["C", 0.3352, 0.5001, 0.0132], ["C", 0.5029, 0.8321, 0.0129], ["C", 0.5024, 0.3331, 0.0142], ["C", 0.6675, 0.6648, 0.0129], ["C", 0.8343, 0.9997, 0.0138], ["C", 0.6689, 0.167, 0.0129], ["C", 0.8358, 0.5004, 0.0136], ["C", 0.0028, 0.8358, 0.0141], ["C", 0.0013, 0.3348, 0.0133], ["Si", 0.1665, 0.667, 0.0557], ["Si", 0.3337, 0.0004, 0.0555], ["Si", 0.1679, 0.168, 0.0552], ["Si", 0.3335, 0.4995, 0.0551], ["Si", 0.5009, 0.8329, 0.0552], ["Si", 0.5003, 0.3332, 0.0553], ["Si", 0.6664, 0.666, 0.055], ["Si", 0.8329, 0.9996, 0.0553], ["Si", 0.6671, 0.1669, 0.0549], ["Si", 0.8336, 0.4997, 0.0553], ["Si", 0.0005, 0.8337, 0.0557], ["Si", 0.0001, 0.3337, 0.0551], ["C", 0.1667, 0.5, 0.0693], ["C", 0.3333, 0.8333, 0.0693], ["C", 0.1667, 1.0, 0.0693], ["C", 0.3333, 0.3333, 0.0693], ["C", 0.5, 0.6667, 0.0693], ["C", 0.5, 0.1667, 0.0693], ["C", 0.6667, 0.5, 0.0693], ["C", 0.8333, 0.8333, 0.0693], ["C", 0.6667, 1.0, 0.0693], ["C", 0.8333, 0.3333, 0.0693], ["C", 0.0, 0.6667, 0.0693], ["C", 0.0, 0.1667, 0.0693], ["Si", 0.1667, 0.5, 0.1111], ["Si", 0.3333, 0.8333, 0.1111], ["Si", 0.1667, 1.0, 0.1111], ["Si", 0.3333, 0.3333, 0.1111], ["Si", 0.5, 0.6667, 0.1111], ["Si", 0.5, 0.1667, 0.1111], ["Si", 0.6667, 0.5, 0.1111], ["Si", 0.8333, 0.8333, 0.1111], ["Si", 0.6667, 1.0, 0.1111], ["Si", 0.8333, 0.3333, 0.1111], ["Si", 0.0, 0.6667, 0.1111], ["Si", 0.0, 0.1667, 0.1111], ["C", 0.1667, 0.6667, 0.125], ["C", 0.3333, 0.0, 0.125], ["C", 0.1667, 0.1667, 0.125], ["C", 0.3333, 0.5, 0.125], ["C", 0.5, 0.8333, 0.125], ["C", 0.5, 0.3333, 0.125], ["C", 0.6667, 0.6667, 0.125], ["C", 0.8333, 0.0, 0.125], ["C", 0.6667, 0.1667, 0.125], ["C", 0.8333, 0.5, 0.125], ["C", 0.0, 0.8333, 0.125], ["C", 0.0, 0.3333, 0.125], ["Si", 0.1667, 0.6667, 0.1666], ["Si", 0.3333, 0.0, 0.1666], ["Si", 0.1667, 0.1667, 0.1666], ["Si", 0.3333, 0.5, 0.1666], ["Si", 0.5, 0.8333, 0.1666], ["Si", 0.5, 0.3333, 0.1666], ["Si", 0.6667, 0.6667, 0.1666], ["Si", 0.8333, 0.0, 0.1666], ["Si", 0.6667, 0.1667, 0.1666], ["Si", 0.8333, 0.5, 0.1666], ["Si", 0.0, 0.8333, 0.1666], ["Si", 0.0, 0.3333, 0.1666], ["C", 1.0, 0.5, 0.1804], ["C", 0.1667, 0.8333, 0.1804], ["C", 0.0, 0.0, 0.1804], ["C", 0.1667, 0.3333, 0.1804], ["C", 0.3333, 0.6667, 0.1804], ["C", 0.3333, 0.1667, 0.1804], ["C", 0.5, 0.5, 0.1804], ["C", 0.6667, 0.8333, 0.1804], ["C", 0.5, 1.0, 0.1804], ["C", 0.6667, 0.3333, 0.1804], ["C", 0.8333, 0.6667, 0.1804], ["C", 0.8333, 0.1667, 0.1804], ["Si", 1.0, 0.5, 0.2221], ["Si", 0.1667, 0.8333, 0.2221], ["Si", 0.0, 0.0, 0.2221], ["Si", 0.1667, 0.3333, 0.2221], ["Si", 0.3333, 0.6667, 0.2221], ["Si", 0.3333, 0.1667, 0.2221], ["Si", 0.5, 0.5, 0.2221], ["Si", 0.6667, 0.8333, 0.2221], ["Si", 0.5, 1.0, 0.2221], ["Si", 0.6667, 0.3333, 0.2221], ["Si", 0.8333, 0.6667, 0.2221], ["Si", 0.8333, 0.1667, 0.2221], ["C", 0.1667, 0.6667, 0.236], ["C", 0.3333, 0.0, 0.236], ["C", 0.1667, 0.1667, 0.236], ["C", 0.3333, 0.5, 0.236], ["C", 0.5, 0.8333, 0.236], ["C", 0.5, 0.3333, 0.236], ["C", 0.6667, 0.6667, 0.236], ["C", 0.8333, 0.0, 0.236], ["C", 0.6667, 0.1667, 0.236], ["C", 0.8333, 0.5, 0.236], ["C", 0.0, 0.8333, 0.236], ["C", 0.0, 0.3333, 0.236], ["H", 0.1667, 0.6667, 0.2596], ["H", 0.3333, 0.0, 0.2596], ["H", 0.1667, 0.1667, 0.2596], ["H", 0.3333, 0.5, 0.2596], ["H", 0.5, 0.8333, 0.2596], ["H", 0.5, 0.3333, 0.2596], ["H", 0.6667, 0.6667, 0.2596], ["H", 0.8333, 0.0, 0.2596], ["H", 0.6667, 0.1667, 0.2596], ["H", 0.8333, 0.5, 0.2596], ["H", 0.0, 0.8333, 0.2596], ["H", 0.0, 0.3333, 0.2596], ["Ga", 0.2315, 0.7548, 0.888], ["O", 0.6905, 0.8303, 0.805], ["Ga", 0.3594, 0.0221, 0.9414], ["O", 0.4575, 0.3266, 0.69], ["Sc", 0.5291, 0.6601, 0.6653], ["O", 0.2917, 0.0172, 0.811], ["O", 0.9643, 0.1094, 0.7426], ["O", 0.0976, 0.611, 0.9121], ["O", 0.1403, 0.3422, 0.7904], ["O", 0.8104, 0.5569, 0.852], ["O", 0.35, 0.8842, 0.9149], ["O", 0.001, 0.0127, 0.6421], ["Ga", 0.3416, 0.0811, 0.7711], ["O", 0.2022, 0.1217, 0.8995], ["O", 0.3857, 0.9642, 0.7439], ["Ga", 0.4191, 0.1018, 0.7122], ["Ga", 0.7639, 0.0177, 0.7339], ["Ga", 0.9469, 0.5267, 0.8318], ["O", 0.8061, 0.5009, 0.6897], ["Ga", 0.1753, 0.508, 0.9372], ["O", 0.6181, 0.6174, 0.701], ["O", 0.7425, 0.1165, 0.7661], ["O", 0.1307, 0.6848, 0.8183], ["O", 0.8944, 0.1191, 0.8089], ["O", 0.2533, 0.9601, 0.694], ["Ga", 0.7595, 0.9395, 0.8861], ["O", 0.8376, 0.1673, 0.6419], ["Ga", 0.0221, 0.6829, 0.9424], ["O", 0.4482, 0.8716, 0.7954], ["O", 0.6697, 0.3407, 0.9635], ["O", 0.8504, 0.449, 0.7966], ["O", 0.1721, 0.2073, 0.8418], ["Ga", 0.0568, 0.9402, 0.8908], ["Ga", 0.7892, 0.6357, 0.716], ["O", 0.1736, 0.8456, 0.9635], ["O", 0.4883, 0.5321, 0.757], ["Ga", 0.4246, 0.8196, 0.7555], ["O", 0.3383, 0.495, 0.6855], ["O", 0.8418, 0.1619, 0.9631], ["O", 0.815, 0.7697, 0.7478], ["Ga", 0.4417, 0.4593, 0.7181], ["O", 0.4872, 0.487, 0.6393], ["O", 0.8596, 0.1201, 0.8668], ["O", 0.3094, 0.1615, 0.6416], ["Ga", 0.992, 0.1716, 0.9418], ["O", 0.1541, 0.8578, 0.8674], ["O", 0.1339, 0.1402, 0.6891], ["Ga", 0.6462, 0.7086, 0.7716], ["O", 0.0416, 0.3495, 0.687], ["O", 0.7458, 0.2942, 0.885], ["O", 0.6545, 0.8241, 0.6405], ["Ga", 0.315, 0.2607, 0.8735], ["O", 0.1575, 0.3385, 0.9622], ["Ga", 0.1406, 0.4653, 0.7208], ["O", 0.6772, 0.8264, 0.9616], ["O", 0.004, 0.0117, 0.9648], ["Ga", 0.3243, 0.3302, 0.6619], ["O", 0.3311, 0.6504, 0.6412], ["Ga", 0.1658, 0.5101, 0.6627], ["Ga", 0.3276, 0.7277, 0.8205], ["Ga", 0.1322, 0.8585, 0.8274], ["O", 0.3706, 0.628, 0.915], ["O", 0.9645, 0.814, 0.8076], ["O", 0.0102, 0.5202, 0.6414], ["O", 0.34, 0.7152, 0.8607], ["Ga", 0.9779, 0.0892, 0.8406], ["O", 0.8954, 0.9899, 0.9158], ["Ga", 0.9866, 0.835, 0.7675], ["O", 0.8541, 0.6804, 0.9643], ["O", 0.9894, 0.3924, 0.748], ["O", 0.8169, 0.6578, 0.6392], ["O", 0.6627, 0.3161, 0.64], ["Ga", 0.9268, 0.5133, 0.7587], ["O", 0.7458, 0.4833, 0.7465], ["Ga", 0.5351, 0.353, 0.9406], ["Sc", 0.6723, 0.0086, 0.8065], ["Ga", 0.304, 0.4889, 0.7719], ["O", 0.3528, 0.1683, 0.9631], ["O", 0.0507, 0.7114, 0.75], ["O", 0.0215, 0.4222, 0.8502], ["Ga", 0.1404, 0.7785, 0.7123], ["O", 0.783, 0.048, 0.6927], ["O", 0.1696, 0.3357, 0.64], ["Ga", 0.9742, 0.161, 0.6719], ["O", 0.5125, 0.9959, 0.642], ["Ga", 0.4493, 0.6306, 0.8797], ["O", 0.5659, 0.0622, 0.8458], ["O", 0.9745, 0.7664, 0.6944], ["Ga", 0.471, 0.1465, 0.8289], ["O", 0.6651, 0.5804, 0.8008], ["O", 0.2387, 0.3618, 0.7346], ["O", 0.3708, 0.2055, 0.7386], ["Ga", 0.1484, 0.9931, 0.6636], ["O", 0.1328, 0.8279, 0.642], ["O", 0.4859, 0.2808, 0.8559], ["Ga", 0.5803, 0.1015, 0.8898], ["O", 0.1562, 0.625, 0.6968], ["O", 0.3528, 0.5764, 0.8098], ["Ga", 0.8593, 0.8441, 0.9448], ["Ga", 0.668, 0.4143, 0.8774], ["O", 0.9257, 0.9131, 0.8587], ["O", 0.1419, 0.0094, 0.7583], ["Ga", 0.6357, 0.3518, 0.6774], ["Ga", 0.9437, 0.6364, 0.6621], ["O", 0.6004, 0.8374, 0.744], ["Sc", 0.1967, 0.4062, 0.8336], ["O", 0.5832, 0.4606, 0.9058], ["O", 0.0438, 0.3253, 0.9135], ["O", 0.4876, 0.9826, 0.9643], ["Ga", 0.9236, 0.3053, 0.883], ["O", 0.347, 0.446, 0.8658], ["O", 0.4941, 0.4769, 0.963], ["O", 0.5963, 0.1705, 0.6938], ["O", 0.4884, 0.1672, 0.9148], ["O", 0.9667, 0.7915, 0.9173], ["Ga", 0.6623, 0.4245, 0.7844], ["Ga", 0.1554, 0.1552, 0.7316], ["Sc", 0.7648, 0.7245, 0.8341], ["O", 0.3192, 0.6609, 0.9646], ["O", 0.2833, 0.6271, 0.7495], ["O", 0.6434, 0.7494, 0.8694], ["O", 0.0173, 0.5214, 0.9634], ["Ga", 0.9561, 0.2273, 0.7733], ["Ga", 0.6676, 0.0859, 0.6662], ["O", 0.5236, 0.2331, 0.7913], ["Sc", 0.4861, 0.8184, 0.9383], ["O", 0.6163, 0.9599, 0.9039]]}, "definitions": "The barrier for holes is the channel's valence edge less the insulator's, and that for electrons is the insulator's conduction edge less the channel's. By our own rule, the glass's valence edge passes over one filled level for every 20 anions, which in oxides usually puts it 0.2 to 0.7 eV under the highest, and with nitrogen can put it further. Its conduction edge passes over up to as many empty levels that are spread over fewer than ten atoms.", "run_times": ["r²SCAN and HSE06 on the channel's crystal (8 atoms): 8 s on 16 vCPUs (Intel Xeon).", "melt, quench and vibrations of the glass with PET-MAD, 6 runs (125 atoms): 2,678 to 3,683 s each on 4 vCPUs (AMD EPYC).", "r²SCAN relaxation of the glass in the DFT code, 6 runs (125 atoms): 161 to 437 s each on 16 vCPUs (AMD EPYC, Intel Xeon).", "levels of the glass in the DFT code, once with HSE06 and twice with dielectric-dependent PBE0, 6 runs (125 atoms): 468 to 979 s each on 16 vCPUs (AMD EPYC, Intel Xeon).", "melt and quench of the insulator on the channel with PET-MAD, 10 runs (295 atoms): 1,251 to 1,801 s each on 16 vCPUs (AMD EPYC, Intel Xeon).", "r²SCAN relaxation of the stack in the DFT code, 10 runs (391 atoms): 218 to 850 s each on 16 vCPUs (Intel Xeon)."]}